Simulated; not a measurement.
{"reaction": "MoEt5 → MoEt4 + Et", "what": "Loss of Et from pentaethylmolybdenum as a radical, in the gas", "ligands": {"Et": "ethyl"}, "about": "Each species is calculated as one uncharged molecule in vacuum, in its lowest form found, whatever its form in a real solid, liquid or vapour. Molecules are chosen to fill series, and some have never been made.", "series": ["Loss of Et from MEt5 as a radical, in the gas", "Loss of X from MoX5 as a radical, in the gas", "Loss of Et from MoEtₙ as a radical, in the gas"], "method": {"program": "The DFT code, in Gaussian basis sets, with all electrons and scalar relativity (X2C).", "structures": "Shapes, conformers and spins were searched with the learned potential OrbMol-v2. The lowest few of each spin were then relaxed in PBE0-D3(BJ), which also gave the harmonic vibrations. That used x2c-TZVPPall on C and H, and the energies' basis on other atoms.", "energies": "Single points on those structures, each with a search for lower electronic states, in x2c-TZVPPall (quadruple zeta from K on) with added diffuse functions, and with no counterpoise correction. Open shells are unrestricted, and so is a singlet where that lowers it. Each species has the spin that is lowest in ωB97M-V, which is the main method. ωB97M(2) is a double hybrid. Its second-order term can fail badly for a partly filled d shell, above all in the first row.", "thermal_terms": "An ideal gas at 1 bar, of rigid rotors with PBE0-D3(BJ)'s unscaled harmonic vibrations. The entropy of modes under about 100 cm⁻¹ is damped by Grimme's formula. Only one conformer counts, so entropies and free energies of floppy molecules are rough. All the methods share these terms, and the spin–orbit shift.", "charges_and_bond_orders": "Intrinsic charges and spin populations come from the DFT code's own form of intrinsic atomic orbitals, and bond orders are Wiberg–Mayer indices in similar orbitals.", "spin_orbit_coupling": "Its shift is that of self-consistent two-component PBE0, in a triple-zeta basis with spin–orbit core potentials on heavy atoms. A light degenerate radical has its first-order lowering instead, and a free F, Cl or Br atom has its hydride's shift plus that lowering (an atom's from the DFT code's built-in PBE atom)."}, "check_against_measurements": "On 30 measured transition metals' bond enthalpies (nearly all to F, Cl or methyl, and none of them to Zr or Hf), ωB97M-V is off by a mean of 18 kJ/mol (4.8%), and passes the marks that were set beforehand. Its changes between like molecules are 23% off, and 47 of the 49 clear ones have the right sign. The other methods' mean errors are PBE0-D3(BJ) 3.7%, r²SCAN-D4 6.2%, ωB97M(2) 5.3%, CCSD(T) 3.8% on 25. CCSD(T)'s leaves out 1 case with a free Cu atom or opposed spins, withheld by a rule made after this check showed that such values can be far off.", "check_of_the_search": "Of 139 random reactions that were searched again, with 2.5 times the effort and other random starts, 0 of 263 species and 2 of 32 saddles came out over 4 kJ/mol lower. The largest fall in a barrier was 41 kJ/mol (13%). The reaction enthalpies moved by a mean of 0.1 kJ/mol (0.04%). That leaves out 1 whose repeat hadn't ended.", "products_less_reactants": {"enthalpy_at_298_K_kJ_per_mol": {"ωB97M-V": 115.6, "PBE0-D3(BJ)": 106.6, "r²SCAN-D4": 102.6, "ωB97M(2)": 138.7}, "agreement": "The 4 values agree on its sign. They span 36 kJ/mol, or 31% of ωB97M-V's.", "no_value": {"CCSD(T)": "A run failed, or lacked memory."}, "its_parts_kJ_per_mol": {"ωB97M-V electronic energy": 134.6, "spin–orbit shift": 0.0, "PBE0-D3(BJ) zero-point energy": -27.9, "heating to 298 K": 8.9}, "PBE0-D3(BJ)_entropy_at_298_K_J_per_mol_K": 228, "ωB97M-V_Gibbs_energy_at_1_bar_kJ_per_mol": {"298 K": 48, "500 K": 4, "700 K": -38}, "D3(BJ)_dispersion's_part_of_PBE0's_value_kJ_per_mol": 28.1}, "the_broken_bond_in_PBE0-D3(BJ)": {"ligand": "Et", "distances_Å": {"Mo–C": 2.154}, "bond_order": 0.86, "relaxed_force_constant_N_per_m": 181, "ligand's_intrinsic_charge_e": -0.19, "ligand's_Bader_charge_e": -0.28, "electronic_energy_to_part_the_unrelaxed_fragments_kJ_per_mol": 228, "their_relaxation_afterwards_kJ_per_mol": {"the rest": -71, "the ligand": -32}}, "repeat_with_ωB97M-V's_structures": {"reaction": {"enthalpy_at_298_K_kJ_per_mol": {"ωB97M-V": 117.3, "PBE0-D3(BJ)": 101.5, "r²SCAN-D4": 103.2, "ωB97M(2)": 140.4}, "change_from_the_first_kJ_per_mol": {"ωB97M-V electronic energy": 0.6, "zero-point energy": 1.0}}}, "ceilings_on_the_rate": {"method": "A rough ceiling, as no path was searched: the equilibrium constant, times the rate at which the two products would rejoin if every collision of hard spheres 5 Å across did so, and at most kT/h. A barrier to rejoining, a change of spin or the need to line up makes the real rate lower, perhaps by powers of ten. It's the forward rate alone, in the high-pressure limit, so a small molecule at a reactor's pressure can be far slower, and a surface far faster. The rates aren't checked against measurements, and an error of 10 kJ/mol changes one 8-fold at 300 °C. The methods share their entropies, whose error can be tenfold too, and isn't in the spread.", "200 °C": {"log10_of_the_rate_per_s": {"ωB97M-V": 8.8, "PBE0-D3(BJ)": 9.8, "r²SCAN-D4": 10.2, "ωB97M(2)": 6.2}, "spread_across_methods_in_powers_of_ten": 4.0, "in_ωB97M-V": {"set_by": "the products' parting", "ΔH_kJ_per_mol": 116, "log10_of_the_prefactor_of_exp(−ΔH/RT)_per_s": 21.6}}, "300 °C": {"log10_of_the_rate_per_s": {"ωB97M-V": 10.9, "PBE0-D3(BJ)": 11.7, "r²SCAN-D4": 12.1, "ωB97M(2)": 8.8}, "spread_across_methods_in_powers_of_ten": 3.3, "in_ωB97M-V": {"set_by": "the products' parting", "ΔH_kJ_per_mol": 116, "log10_of_the_prefactor_of_exp(−ΔH/RT)_per_s": 21.5}}, "400 °C": {"log10_of_the_rate_per_s": {"ωB97M-V": 12.3, "PBE0-D3(BJ)": 13.0, "r²SCAN-D4": 13.1, "ωB97M(2)": 10.5}, "spread_across_methods_in_powers_of_ten": 2.6, "at the cap that kT/h sets": ["r²SCAN-D4"], "in_ωB97M-V": {"set_by": "the products' parting", "ΔH_kJ_per_mol": 115, "log10_of_the_prefactor_of_exp(−ΔH/RT)_per_s": 21.3}}}, "species": [{"species": "MoEt5", "name": "pentaethylmolybdenum", "formula": "C10H25Mo", "spin": "doublet", "⟨S²⟩_in_ωB97M-V": 0.762, "starts_relaxed": {"by the learned potential": 40, "by DFT, until clearly higher": 2}, "in_PBE0-D3(BJ)": {"bonds_to_the_centre": [{"ligand": "Et", "count": 1, "distances_Å": {"Mo–C": 2.154}, "bond_order": 0.86, "relaxed_force_constant_N_per_m": 181, "ligand's_intrinsic_charge_e": -0.19}, {"ligand": "Et", "count": 4, "distances_Å": {"Mo–C": 2.123}, "bond_order": 0.84, "relaxed_force_constant_N_per_m": 182, "ligand's_intrinsic_charge_e": -0.26}], "angles_degrees": {"C–Mo–C": [77, 78, 85, 87, 99, 115, 121, 124, 144]}, "centre's_charge_e": {"intrinsic": 1.12, "Bader": 1.63}, "centre's_intrinsic_spin_population": 1.14, "dipole_moment_D": 1.45, "highest_filled_level_eV": -5.39, "orbital_gap_eV": 4.21, "zero_point_energy_kJ_per_mol": 851.6, "entropy_at_298_K_J_per_mol_K": 561, "strongest_harmonic_infrared_bands_[cm⁻¹,km/mol]": [[507, 46], [3019, 54], [3027, 159], [3081, 103], [3086, 78]], "atoms_Å": "Mo 0.000 0.000 0.000; C 0.319 1.036 -2.647; C -0.376 1.585 -1.410; H 1.385 0.848 -2.484; H 0.249 1.739 -3.483; H -0.132 0.100 -2.990; H -1.435 1.738 -1.615; H 0.053 2.544 -1.119; C -3.117 0.779 0.318; C -2.097 -0.162 -0.289; H -3.051 0.802 1.408; H -2.968 1.802 -0.038; H -4.143 0.497 0.062; H -2.269 -0.256 -1.368; H -2.212 -1.178 0.134; C 2.479 0.262 0.884; C 1.576 1.369 0.393; H 2.774 0.373 1.928; H 3.367 0.131 0.265; H 1.975 -0.734 0.856; H 1.972 1.884 -0.481; H 1.320 2.103 1.157; C -1.141 -1.002 2.733; C -0.407 0.156 2.078; H -2.137 -1.153 2.314; H -1.263 -0.839 3.809; H -0.594 -1.943 2.622; H 0.531 0.344 2.612; H -0.993 1.082 2.147; C 0.578 -3.008 0.101; C 0.611 -1.836 -0.869; H 0.850 -3.947 -0.391; H -0.417 -3.150 0.529; H 1.274 -2.874 0.935; H 1.604 -1.720 -1.317; H -0.095 -2.001 -1.691"}}, {"species": "MoEt4", "name": "tetraethylmolybdenum", "formula": "C8H20Mo", "spin": "triplet", "⟨S²⟩_in_ωB97M-V": 2.02, "spins_tried": ["singlet", "triplet"], "electronic_energies_of_other_low_spins_over_this_one_kJ_per_mol": {"broken-symmetry singlet (a mixture of spins, with ⟨S²⟩ = 1.00 in ωB97M-V)": {"ωB97M-V": 38.3, "PBE0-D3(BJ)": 42.9, "r²SCAN-D4": 49.4, "ωB97M(2)": 37.7}}, "starts_relaxed": {"by the learned potential": 42, "by DFT, until clearly higher": 4}, "in_PBE0-D3(BJ)": {"bonds_to_the_centre": [{"ligand": "Et", "count": 4, "distances_Å": {"Mo–C": 2.095}, "bond_order": 0.9, "relaxed_force_constant_N_per_m": 214, "ligand's_intrinsic_charge_e": -0.28}], "angles_degrees": {"C–Mo–C": [109, 110]}, "centre's_charge_e": {"intrinsic": 1.1, "Bader": 1.54}, "centre's_intrinsic_spin_population": 2.11, "dipole_moment_D": 0.0, "highest_filled_level_eV": -5.53, "orbital_gap_eV": 4.62, "zero_point_energy_kJ_per_mol": 667.9, "entropy_at_298_K_J_per_mol_K": 534, "strongest_harmonic_infrared_bands_[cm⁻¹,km/mol]": [[503, 101], [565, 74], [3022, 167], [3082, 94], [3101, 104]], "atoms_Å": "Mo 0.000 0.000 0.000; C -2.851 0.441 0.938; C -1.962 0.680 -0.276; H -2.925 -0.624 1.177; H -2.466 0.948 1.826; H -3.872 0.804 0.781; H -1.916 1.749 -0.525; H -2.362 0.166 -1.162; C 2.385 0.773 1.697; C 0.914 1.121 1.515; H 2.854 1.356 2.495; H 2.521 -0.282 1.952; H 2.958 0.963 0.785; H 0.791 2.183 1.256; H 0.352 0.955 2.445; C 1.251 1.686 -2.188; C 1.081 0.227 -1.782; H 1.792 2.254 -1.427; H 1.810 1.793 -3.123; H 0.286 2.177 -2.337; H 0.560 -0.341 -2.566; H 2.058 -0.256 -1.638; C -0.797 -2.889 -0.450; C -0.039 -2.022 0.548; H -0.804 -3.945 -0.160; H -1.841 -2.577 -0.540; H -0.354 -2.836 -1.447; H 1.001 -2.362 0.653; H -0.494 -2.085 1.547"}}, {"species": "Et", "name": "ethyl radical", "formula": "C2H5", "smiles": "[CH2]C", "spin": "doublet", "⟨S²⟩_in_ωB97M-V": 0.753}], "run_times": ["search over shapes, conformers and spins, with the learned potential OrbMol-v2, 3 runs (7 to 36 atoms): 14 to 455 s each on 4 vCPUs (AMD EPYC, Intel Xeon).", "PBE0-D3(BJ) relaxations and vibrations, in the DFT code, 2 runs (29 to 36 atoms): 617 to 981 s each on 16 vCPUs (AMD EPYC).", "single points in four functionals, with PBE0's charges and bond orders, in the DFT code, 5 runs (29 to 36 atoms): 211 to 349 s each on 16 vCPUs (AMD EPYC).", "PBE0-D3(BJ) relaxations and vibrations, in the DFT code (7 atoms): 20 s on 4 vCPUs (AMD EPYC).", "single points in four functionals, with PBE0's charges and bond orders, in the DFT code, 2 runs (7 atoms): 17 to 19 s each on 4 vCPUs (AMD EPYC).", "PBE0 single points without and with spin–orbit coupling, in the DFT code (36 atoms): 138 s on 16 vCPUs (AMD EPYC).", "CCSD(T), not tried on CPUs once it had given no value on a GPU: 1 s on 4 vCPUs (AMD EPYC).", "PBE0 single points without and with spin–orbit coupling, in the DFT code (29 atoms): 147 s on 8 vCPUs (AMD EPYC).", "CCSD(T) in a triple-zeta basis, and MP2 in a quadruple-zeta one, in the DFT code (29 atoms): 129 s on one H200.", "PBE0 single points without and with spin–orbit coupling, in the DFT code (7 atoms): 6 s on 4 vCPUs (AMD EPYC).", "CCSD(T) in a triple-zeta basis, and MP2 in a quadruple-zeta one, in the DFT code (7 atoms): 9 s on 4 vCPUs (AMD EPYC).", "PBE0-D3(BJ) single points of the two unrelaxed fragments, in the DFT code (29 atoms): 33 s on 8 vCPUs (AMD EPYC).", "ωB97M-V relaxation and vibrations, in the DFT code (36 atoms): 529 s on 32 vCPUs (AMD EPYC).", "ωB97M-V relaxation and vibrations, in the DFT code (29 atoms): 824 s on 16 vCPUs (Intel Xeon).", "ωB97M-V relaxation and vibrations, in the DFT code (7 atoms): 49 s on 4 vCPUs (AMD EPYC)."]}